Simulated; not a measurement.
{"formula": "MnGaF5·2H2O", "space_group": "Imma", "property": "phonon spectrum", "method": {"name": "harmonic phonons by finite displacements in r²SCAN+U", "program": "The DFT code for the forces and phonopy 4.13 for the interpolation, with our own scripts for the force constants and sums", "known_error": "In our tests of r²SCAN on magnetic insulators, mostly with a U, the highest optical frequency at Γ, without any longitudinal shift, was typically 1% from the measured one and at worst 35% (17 crystals), and the entropy, which lacks the spins' part, up to 22% too low (4)."}, "notes": ["The force constants are from frozen waves at 5 distinct wavevectors, on a superlattice that is at least 13 Å across.", "The LO–TO splitting is from Born charges and ε∞ found by perturbation theory with PBEsol+U, on the crystal as relaxed in PBEsol+U, with a U of 3.9 eV on Mn, so the longitudinal modes and the highest frequency are less sure than the rest.", "The optical frequencies at Γ are without the shift of the longitudinal modes.", "The sums over the modes are given whether or not the crystal survives to each temperature, and leave out anharmonicity, thermal expansion and the spins' part.", "An instability between the calculated wavevectors could be missed, as could a weak one to a uniform strain.", "The Debye temperature is that of a Debye spectrum with the same mean frequency, and can lie far from the usual one, which rests on the sound waves.", "The dispersion's lines are in the reciprocal axes of the conventional cell, and run from Γ up to the wave that doubles the primitive cell. A point with * is interpolated, which is least sure for the lowest branches, and can make a real mode imaginary. At ζ = 0 the longitudinal modes have their shift for that direction.", "Wavevectors q are in the reciprocal axes of the conventional cell. After ≡ comes the shortest equivalent one.", "The remaining notes are on the crystal's structure and ground state.", "In our tests on five chlorides and bromides, the gap in r²SCAN with a U was up to 1.5 eV too narrow. We have tested no fluoride, whose gap may be several eV too narrow.", "r²SCAN+U can choose the wrong magnetic order, or give one to a crystal that really has none."], "values": {"has_imaginary_modes": false, "highest_frequency_cm-1": 3687, "optical_frequencies_at_gamma_cm-1": [81, 85, 88, 93, 100, 102, 113, 119, 132, 135, 136, 138, 151, 156, 157, 163, 175, 182, 187, 188, 190, 192, 228, 238, 243, 257, 259, 263, 274, 284, 293, 302, 307, 310, 311, 318, 336, 341, 344, 381, 387, 388, 390, 398, 423, 451, 486, 488, 490, 496, 499, 504, 518, 543, 570, 574, 588, 603, 608, 620, 679, 686, 690, 1659, 1666, 1695, 1699, 3580, 3584, 3587, 3598, 3619, 3628, 3629, 3629], "highest_longitudinal_frequency_at_gamma_cm-1": 3687, "frequencies_at_zone_boundary_cm-1": {"q = (0, 0, 1) ≡ (0, 1, 0)": [40, 62, 77, 87, 95, 97, 97, 102, 112, 118, 120, 124, 125, 131, 132, 143, 153, 157, 176, 181, 190, 197, 201, 209, 233, 238, 238, 242, 244, 259, 266, 266, 280, 280, 291, 298, 300, 301, 308, 346, 359, 375, 381, 388, 389, 391, 397, 407, 407, 416, 486, 492, 517, 521, 534, 542, 544, 596, 596, 605, 608, 615, 663, 674, 680, 681, 1657, 1669, 1692, 1705, 3579, 3580, 3589, 3611, 3622, 3622, 3623, 3639], "q = (0, 1/2, 1/2)": [49, 70, 71, 76, 88, 88, 90, 90, 104, 107, 121, 123, 123, 132, 135, 147, 151, 169, 179, 180, 182, 189, 206, 209, 213, 237, 244, 244, 251, 264, 264, 270, 274, 290, 291, 293, 302, 311, 316, 339, 346, 354, 382, 396, 398, 408, 411, 415, 430, 446, 480, 486, 497, 508, 518, 548, 568, 579, 581, 594, 601, 617, 658, 669, 681, 684, 1658, 1671, 1696, 1702, 3579, 3582, 3594, 3616, 3621, 3623, 3629, 3632], "q = (1/2, 0, 1/2)": [56, 65, 65, 69, 86, 90, 91, 99, 99, 105, 115, 117, 141, 148, 150, 152, 152, 164, 173, 190, 192, 198, 202, 202, 209, 235, 236, 246, 250, 263, 263, 267, 282, 282, 292, 303, 305, 310, 320, 341, 341, 350, 384, 390, 398, 407, 407, 415, 441, 441, 455, 499, 504, 505, 511, 534, 572, 584, 584, 601, 626, 637, 648, 663, 670, 679, 1674, 1677, 1682, 1688, 3582, 3584, 3589, 3590, 3621, 3630, 3632, 3653], "q = (1/2, 1/2, 0)": [66, 66, 73, 73, 77, 77, 98, 98, 110, 110, 123, 123, 130, 130, 151, 151, 160, 160, 180, 180, 186, 186, 200, 200, 225, 225, 247, 247, 250, 250, 265, 265, 282, 282, 297, 297, 309, 309, 335, 335, 357, 357, 382, 382, 394, 394, 418, 418, 446, 446, 477, 477, 502, 502, 521, 521, 577, 577, 591, 591, 648, 648, 655, 655, 667, 667, 1675, 1675, 1684, 1684, 3581, 3581, 3590, 3590, 3623, 3623, 3648, 3648]}, "dispersion_cm-1": {"(ζ, 0, 0)": {"ζ = 0": [0, 0, 0, 81, 85, 88, 93, 100, 102, 114, 119, 132, 135, 136, 138, 151, 156, 157, 163, 175, 182, 188, 190, 192, 192, 228, 238, 243, 257, 263, 274, 284, 284, 293, 302, 307, 310, 311, 336, 341, 344, 378, 381, 387, 388, 390, 398, 423, 451, 486, 488, 496, 499, 504, 505, 539, 543, 572, 574, 588, 608, 620, 640, 679, 686, 690, 1659, 1666, 1695, 1699, 3580, 3584, 3587, 3598, 3619, 3629, 3629, 3687], "ζ = 1/2*": [56, 64, 67, 72, 77, 90, 93, 103, 112, 114, 117, 127, 127, 135, 135, 154, 161, 176, 179, 184, 187, 189, 193, 195, 208, 234, 237, 246, 255, 258, 262, 277, 279, 280, 292, 301, 308, 313, 323, 351, 352, 366, 378, 385, 386, 390, 419, 426, 430, 442, 457, 494, 494, 519, 519, 528, 563, 588, 593, 599, 623, 647, 655, 659, 663, 680, 1674, 1676, 1683, 1685, 3579, 3585, 3587, 3592, 3621, 3629, 3631, 3666], "ζ = 1": [40, 62, 77, 87, 95, 97, 97, 102, 112, 118, 120, 124, 125, 131, 132, 143, 153, 157, 176, 181, 190, 197, 201, 209, 233, 238, 238, 242, 244, 259, 266, 266, 280, 280, 291, 298, 300, 301, 308, 346, 359, 375, 381, 388, 389, 391, 397, 407, 407, 416, 486, 492, 517, 521, 534, 542, 544, 596, 596, 605, 608, 615, 663, 674, 680, 681, 1657, 1669, 1692, 1705, 3579, 3580, 3589, 3611, 3622, 3622, 3623, 3639]}, "(0, ζ, 0)": {"ζ = 0": [0, 0, 0, 81, 88, 91, 93, 100, 102, 113, 119, 132, 135, 136, 138, 151, 156, 163, 175, 180, 182, 187, 190, 192, 196, 228, 238, 243, 259, 263, 263, 274, 284, 293, 307, 307, 310, 311, 318, 336, 341, 344, 387, 388, 390, 390, 398, 451, 462, 486, 488, 490, 496, 504, 518, 543, 570, 574, 588, 603, 608, 614, 620, 679, 686, 690, 1659, 1666, 1697, 1699, 3584, 3586, 3587, 3598, 3619, 3628, 3629, 3629], "ζ = 1/2*": [47, 51, 67, 69, 76, 93, 97, 104, 114, 117, 119, 125, 128, 135, 138, 140, 158, 165, 177, 177, 182, 184, 195, 202, 212, 230, 244, 245, 256, 260, 263, 265, 290, 294, 295, 301, 305, 305, 308, 340, 351, 364, 381, 384, 390, 395, 408, 417, 442, 451, 487, 489, 498, 516, 520, 543, 558, 589, 597, 599, 612, 613, 645, 680, 681, 683, 1657, 1668, 1694, 1703, 3581, 3583, 3588, 3606, 3620, 3624, 3626, 3635], "ζ = 1": [40, 62, 77, 87, 95, 97, 97, 102, 112, 118, 120, 124, 125, 131, 132, 143, 153, 157, 176, 181, 190, 197, 201, 209, 233, 238, 238, 242, 244, 259, 266, 266, 280, 280, 291, 298, 300, 301, 308, 346, 359, 375, 381, 388, 389, 391, 397, 407, 407, 416, 486, 492, 517, 521, 534, 542, 544, 596, 596, 605, 608, 615, 663, 674, 680, 681, 1657, 1669, 1692, 1705, 3579, 3580, 3589, 3611, 3622, 3622, 3623, 3639]}, "(0, 0, ζ)": {"ζ = 0": [0, 0, 0, 82, 85, 88, 93, 100, 102, 113, 121, 132, 135, 138, 151, 156, 157, 163, 168, 175, 187, 188, 190, 192, 193, 228, 238, 243, 257, 259, 263, 274, 284, 293, 302, 308, 310, 311, 318, 336, 341, 345, 381, 387, 390, 398, 401, 423, 451, 486, 490, 493, 499, 504, 518, 543, 562, 570, 574, 588, 603, 608, 620, 679, 686, 690, 1659, 1676, 1695, 1699, 3580, 3584, 3598, 3619, 3624, 3628, 3629, 3629], "ζ = 1/2*": [62, 70, 72, 73, 74, 87, 91, 95, 100, 106, 113, 123, 128, 136, 137, 147, 157, 175, 177, 178, 185, 187, 192, 208, 218, 230, 242, 248, 251, 264, 268, 272, 276, 284, 293, 298, 299, 307, 317, 344, 345, 356, 384, 390, 393, 393, 408, 417, 423, 434, 494, 497, 505, 517, 519, 536, 568, 581, 582, 596, 601, 618, 642, 679, 680, 686, 1658, 1672, 1695, 1703, 3578, 3583, 3593, 3618, 3619, 3626, 3627, 3633], "ζ = 1": [40, 62, 77, 87, 95, 97, 97, 102, 112, 118, 120, 124, 125, 131, 132, 143, 153, 157, 176, 181, 190, 197, 201, 209, 233, 238, 238, 242, 244, 259, 266, 266, 280, 280, 291, 298, 300, 301, 308, 346, 359, 375, 381, 388, 389, 391, 397, 407, 407, 416, 486, 492, 517, 521, 534, 542, 544, 596, 596, 605, 608, 615, 663, 674, 680, 681, 1657, 1669, 1692, 1705, 3579, 3580, 3589, 3611, 3622, 3622, 3623, 3639]}}, "density_of_states": {"bin_width_cm-1": 200, "percent_of_modes": [30, 28, 18, 8, 0, 0, 0, 0, 5, 0, 0, 0, 0, 0, 0, 0, 0, 4, 6]}, "mean_frequency_cm-1": 723, "mean_frequency_by_element_cm-1": {"Mn": 191, "Ga": 259, "O": 384, "H": 1675, "F": 295}, "debye_temperature_of_the_mean_frequency_K": 1386, "widest_gap_cm-1": 1873, "branch_groups": [{"branches": 66, "range_cm-1": [0, 690], "kinetic_energy_percent": {"F": 45, "H": 19, "O": 17}}, {"branches": 4, "range_cm-1": [1657, 1705], "kinetic_energy_percent": {"H": 93}}, {"branches": 8, "range_cm-1": [3578, 3687], "kinetic_energy_percent": {"H": 94}}], "zero_point_energy_meV_per_atom": 134.4, "vibrational_free_energy_meV_per_atom": {"50 K": 134, "100 K": 132, "200 K": 123, "298 K": 107, "600 K": 25, "1000 K": -132}, "vibrational_entropy_J_per_K_mol_atoms": {"50 K": 1.5, "100 K": 5.2, "200 K": 12.7, "298 K": 18.9, "600 K": 32.1, "1000 K": 42.9}, "isochoric_heat_capacity_J_per_K_mol_atoms": {"50 K": 3.2, "100 K": 7.8, "200 K": 14.0, "298 K": 17.0, "600 K": 20.3, "1000 K": 21.8}, "isochoric_specific_heat_at_298_K_J_per_g_K": 0.864, "mean_on_site_force_constant_N_per_m": {"Mn": 160, "Ga": 368, "O": 591, "H": 279, "F": 125}, "rms_displacement_along_one_axis_at_298_K_Å": {"Mn": 0.1, "Ga": 0.082, "O": 0.16, "H": 0.194, "F": 0.124}, "rms_displacement_along_one_axis_at_0_K_Å": {"Mn": 0.047, "Ga": 0.038, "O": 0.081, "H": 0.151, "F": 0.066}, "rms_displacement_by_axis_at_298_K_Å": {"Mn": {"a": 0.088, "b": 0.101, "c": 0.109}, "Ga": {"a": 0.072, "b": 0.08, "c": 0.092}, "O": {"a": 0.127, "b": 0.216, "c": 0.12}, "H": {"a": 0.162, "b": 0.235, "c": 0.177}, "F": {"a": 0.107, "b": 0.129, "c": 0.134}}}, "structure": {"cell": {"a": 7.515, "b": 10.771, "c": 6.6}, "sites": [["Mn", "4a", 0, 0, 0], ["Ga", "4c", 0.25, 0.25, 0.25], ["O", "8h", 0, 0.072, 0.6971], ["H", "16j", 0.1031, 0.0928, 0.6149], ["F", "4e", 0, 0.25, 0.3152], ["F", "16j", 0.2145, 0.1263, 0.0535]], "relaxed_in": "r²SCAN+U (U = 1.7 eV on Mn)", "starting_structure": "a calculated one from the Materials Project"}, "ground_state": {"method": "r²SCAN+U", "program": "dft", "energy_above_hull_meV_per_atom": 0, "magnetic_order": "antiferromagnetic"}, "notes_on_the_results": {"notes": ["The zone's boundary is listed only where a wave doubles the cell. The softest mode there has 59% of its kinetic energy on F, 21% on Mn and 17% on O.", "The forces are those of its calculated antiferromagnetic order at 0 K."]}, "run_times": {"this_property": ["r²SCAN+U single point, 103 runs (spin-polarised): from 12 s (26 atoms, 4×4×4 k-mesh) to 48 s (52 atoms, 32 k-points) on 16 vCPUs (AMD EPYC), summing to 57 min.", "PBEsol+U single point (26 atoms, 45 k-points, spin-polarised): 18 s on 4 vCPUs (AMD EPYC).", "PBEsol+U single point (26 atoms, 144 k-points, spin-polarised): 11 s on 16 vCPUs (AMD EPYC).", "PBEsol+U relaxation (26 atoms, 45 k-points, spin-polarised, 7 steps): 14 s on 16 vCPUs (AMD EPYC).", "PBEsol+U single point with band energies, 2 runs (26 atoms, 144 k-points, spin-polarised): 14 s (bands at 15 k-points) and 27 s (bands at 91 k-points) on 16 vCPUs (AMD EPYC).", "PBEsol+U DFPT permittivity and Born charges with their ground state (26 atoms, 45 k-points, further k-points of its own for the field's response, spin-polarised): 42 s on 16 vCPUs (AMD EPYC).", "phonopy, phonon spectrum and thermal properties from given force constants (26 atoms): 10 s on 4 vCPUs (AMD EPYC).", "phonopy, phonon density of states from given force constants (26 atoms): 4 s on 4 vCPUs (AMD EPYC).", "phonopy, phonon dispersion from given force constants (26 atoms): 2 s on 4 vCPUs (AMD EPYC).", "Together these used 16 vCPU-hours."]}}